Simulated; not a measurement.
{"formula": "Cu2HgO4", "space_group": "I4_1/a", "property": "point defect", "of": {"defect": "N on O's site"}, "method": {"name": "HSE06 supercell at one k-point, with the atoms held where r²SCAN left them after a search in PBEsol, and corrected for its size", "program": "VASP 6.6.1, with our DFT code for the band gap and the permittivities, and pydefect 0.10.1 for the correction"}, "notes": ["Only the nearest neighbours are listed, so longer bonds may be left out."], "caution": "Some of these results are doubtful; see the notes after them.", "structure": {"origin_choice": 2, "cell": {"a": 5.762, "c": 9.348}, "sites": [["Cu", "8c", 0, 0, 0], ["Hg", "4b", 0, 0.25, 0.625], ["O", "16f", 0.1367, 0.0211, 0.824]], "relaxed_in": "r²SCAN", "starting_structure": "a calculated one, made by putting other elements into a structure from the Materials Project or the Crystallography Open Database and relaxing it with the learned potential PET-OMat"}, "values": {"host_band_gap_eV": 1.61, "stable_charges": [1, 0, -1], "transition_levels": [{"charges": "+1/0", "above_valence_band_eV": 0.9, "below_conduction_band_eV": 0.71}, {"charges": "0/-1", "above_valence_band_eV": 1.51, "below_conduction_band_eV": 0.09}]}, "ground_state": {"method": "r²SCAN", "program": "our DFT code", "energy_above_hull_meV_per_atom": 0, "magnetic_order": "none"}, "notes_on_the_results": {"notes": ["Charges from +1 to −1 were calculated, in a supercell of 84 atoms whose images lie 10.2 Å apart. There, at one mean-value k-point, away from Γ, VASP relaxed ten defect structures with PBEsol, and then, with r²SCAN, the best at each charge that the defect held. A relaxation stops, often at its first step in the second functional, once it is predicted to gain under 4 meV more in the first or 8 meV in the second, and that gain is counted. One that runs out of steps may have up to 50 meV left. The size correction (after Kumagai and Oba) uses a static permittivity of 14.0 to 18.8 by axis, from our DFT code's perturbation theory with r²SCAN. That functional gives this crystal a direct gap of only 0.51 eV, so the permittivity is a rough one, from a coarse k-mesh that avoids the points of high symmetry.", "VASP then ran HSE06 on three of the defect's structures and on the perfect cell, with the atoms held. Those are the states that were stable in r²SCAN or might become so, and the hybrid hasn't tested any other charge. The valence-band top is the perfect cell's highest level, moved by r²SCAN's step from its k-point to the true top, and the gap of 1.6 eV is HSE06's by our DFT code. These values leave out spin–orbit coupling, which narrows the ground state's gap by 0.02 eV.", "As the Fermi level rises through the gap, the defect's charge goes from +1 to 0, then −1. (+1/0) lies 0.90 eV above the valence-band top and 0.71 eV below the conduction-band bottom. (0/−1) lies 1.51 eV above the valence-band top and 0.09 eV below the conduction-band bottom.", "Counting from the valence-band top, the study from r²SCAN's energies, in the same gap, has (+1/0) at 0.64 eV; (0/−1) at 1.54 eV.", "At a charge of −1, it has 2 Cu at 1.85 Å, where O had 2 Cu at 1.83 Å. At a charge of 0, with one unpaired electron and 60% of the atoms' spin on one N, it has 2 Cu at 1.84 Å, where O had 2 Cu at 1.83 Å. At a charge of +1, it has 1 O at 1.30 Å and 2 Cu at 1.83 to 1.96 Å, where O had 2 Cu at 1.83 Å, and lies 0.4 Å off the site, and one O atom has moved 1.3 Å towards the defect's site.", "Not every starting structure settled in the search for a distortion that traps a hole at a charge of −1, so a lower state at a charge of 0 may have been missed.", "The level (0/−1) lies so near the conduction-band bottom that the charge −1 may not be stable.", "The remaining notes are on the crystal's structure and ground state.", "Learned potentials relaxed some other structures of this formula and put them higher, and DFT didn't calculate them, so one may still be lower.", "In r²SCAN, a gap as narrow as this crystal's is often half the real one, or less."], "on_the_method": {"known_error": "Only two deep acceptors' levels were checked, which were 0.06 and 0.13 eV deeper than measured."}}, "run_times": {"this_property": ["Our DFT code, r²SCAN single point (14 atoms, 4×4×4 k-mesh): 6 s on 4 vCPUs (Intel Xeon).", "Our DFT code, HSE06 single point with band energies (14 atoms, 5×5×5 k-mesh, bands at 1 k-point): 1.8 min on 16 vCPUs (Intel Xeon).", "Our DFT code, r²SCAN single point with band energies (14 atoms, 5×5×5 k-mesh, bands at 4 k-points): 6 s on 4 vCPUs (Intel Xeon).", "Our DFT code, r²SCAN DFPT permittivity and Born charges with their ground state (14 atoms, 4×4×4 k-mesh): 4.7 min on 16 vCPUs (Intel Xeon).", "Our DFT code, r²SCAN DFPT Γ-point phonons with their ground state (14 atoms, 4×4×4 k-mesh): 16 min on 16 vCPUs (Intel Xeon).", "pydefect, finite-size charge corrections, 11 runs: 2 s each on 4 vCPUs, summing to 22 s.", "Its runs, timed or not, include those on the perfect crystal, and the semilocal search for the defect's structures."]}}